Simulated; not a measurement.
{"formula": "Na3Li3V2F12", "space_group": "R-3c", "property": "band gap and magnetic moments under pressure", "method": {"name": "r²SCAN+U (U = 1 eV on V), from cells of slightly less and more volume with the shape and atoms relaxed, at 0 K", "program": "dft", "known_error": "In our tests of r²SCAN on nine mostly stiff crystals without moments, the gap's dE/d ln V was on average 1.0 eV from the measured one and its dE/dP 7 meV per GPa, though a soft crystal's error per GPa can be many times that, and those tests say nothing of a magnet's slopes."}, "notes": ["The remaining notes are on the crystal's structure and ground state.", "In our tests on five chlorides and bromides, the gap in r²SCAN with a U was up to 1.5 eV too narrow. We have tested no fluoride, whose gap may be several eV too narrow.", "r²SCAN+U can choose the wrong magnetic order, or give one to a crystal that really has none.", "With a U, an order of the d orbitals can distort a crystal far more than it really does."], "caution": "Some of these results are doubtful; see the notes after them.", "values": {"gap_slope_with_pressure_meV_per_GPa": -8.9, "gap_slope_with_log_volume_eV": 0.43, "least_direct_gap_slope_with_log_volume_eV": 0.43, "log_moment_slope_with_log_volume": 0.01, "hydrostatic_bulk_modulus_GPa": 48.0}, "structure": {"cell": {"a": 17.412, "c": 10.673}, "sites": [["Na", "18e", 0.1249, 0, 0.25], ["Na", "18e", 0.6238, 0, 0.25], ["Li", "36f", 0.0418, 0.2083, 0.5835], ["V", "6b", 0, 0, 0], ["V", "18d", 0.5, 0, 0], ["F", "36f", 0.0049, 0.0908, 0.6113], ["F", "36f", 0.0421, 0.2811, 0.8773], ["F", "36f", 0.0624, 0.2411, 0.4178], ["F", "36f", 0.0712, 0.5251, 0.8485]], "relaxed_in": "r²SCAN+U (U = 1 eV on V)", "starting_structure": "a calculated one from the Materials Project"}, "ground_state": {"method": "r²SCAN+U", "program": "dft", "energy_above_hull_meV_per_atom": 0, "band_gap_eV": 1.84, "magnetic_order": "ferromagnetic", "kind_of_order_is_decided_in_this_method": false}, "notes_on_the_results": {"notes": ["With 2% less and more volume (steps of 0.02 in ln V), and the shape and atoms relaxed, in the same magnetic order, the pressure changes by +1.01 and −0.91 GPa, which is a bulk modulus of 48.0 GPa. Each 1% of volume changes a by 0.33% and c by 0.34%.", "The r²SCAN+U gap changes by −9 meV when squeezed and by +8 meV when stretched, so dE/d ln V is 0.43 eV and dE/dP is −8.9 meV per GPa.", "The gap stays direct, so the least direct gap has nearly the same slope.", "The integral of the spin density's size, which is 0.21 μB per atom, changes by −0.03% when squeezed and by +0.03% when stretched, so d ln m/d ln V is 0.01. The net moment doesn't change.", "A slope of under 1 eV in the volume is within the method's error, so even its sign is unsure.", "The remaining notes are on the crystal's structure and ground state.", "The crystal's structure is within 0.1 Å of space group Ia-3d.", "The crystal's relaxation began in space group Ia-3d with 80 atoms in the primitive cell, and didn't keep that symmetry.", "The magnetic order is undecided, since the lowest states are too close to rank with confidence."]}, "run_times": {"this_property": ["r²SCAN+U relaxation in a fixed cell, 9 runs (80 atoms, 48 k-points, spin-polarised): from 2.0 min (1 step) to 19 min (5 steps) on 16 vCPUs, summing to 1.8 h.", "r²SCAN+U single point with band energies, 3 runs (80 atoms, 48 k-points, bands at 77 k-points, spin-polarised): 3.0 to 6.3 min each on 16 vCPUs, summing to 13 min.", "Together these used 33 vCPU-hours."]}}